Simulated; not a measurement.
{"series": "Ions by the loss of X from Ga(OH2)X, in the gas", "what_changes": "the ligand X", "about": "These values are gathered from the members' own records, and the series may have further members that aren't given here. A pair of members is compared in the methods that have both. The methods disagree on it if two put it in opposite orders, each by more than any stated margin, and it's otherwise too close to tell if one is within that margin. Signs are counted likewise. A percentage is null where the mean size is within the margin. Agreement between methods doesn't show that they're right.", "quantities": [{"quantity": "the threshold at 0 K of dissociative attachment, with the electron on what is lost, in eV"}, {"quantity": "the threshold at 0 K of dissociative ionisation, in eV", "methods_and_checks": ["A threshold is the least energy that an electron has to bring for the parts at rest, with no barrier or resonance calculated, and a negative one means that the step gives out energy. Single points in PySCF, in a triple-zeta basis with diffuse functions (quadruple zeta for CCSD(T)), on ωB97X-D3(BJ) structures, with a shared spin–orbit shift and, unless the value is vertical, zero-point energy. A member may never have been made. Each ion has the lowest form that any start reached. Other isomers weren't searched for, and may lie lower. The check that follows covers only the members that are marked as within it. On 16 measured thresholds of dissociative ionisation (of halomethanes, three hydrides and three carbonyls), ωB97M-V is off by a mean of 0.25 eV (2.1%), which passes the limit of 3% that was set beforehand, as do its trends."], "members": [{"member": "e⁻ + GaH(OH2) → Ga(OH2)⁺ + H + 2 e⁻ (X = H)", "ωB97M-V": 7.94, "PBE0-D3(BJ)": 7.91, "r²SCAN-D4": 8.08, "B2GP-PLYP-D3(BJ)": 7.86, "CCSD(T)": 8.0}, {"member": "e⁻ + GaMe(OH2) → Ga(OH2)⁺ + CH3 + 2 e⁻ (X = Me)", "ωB97M-V": 7.75, "PBE0-D3(BJ)": 7.76, "r²SCAN-D4": 7.76, "B2GP-PLYP-D3(BJ)": 7.72, "CCSD(T)": 7.81}, {"member": "e⁻ + GaCl(OH2) → Ga(OH2)⁺ + Cl + 2 e⁻ (X = Cl)", "ωB97M-V": 9.93, "PBE0-D3(BJ)": 9.99, "r²SCAN-D4": 10.15, "B2GP-PLYP-D3(BJ)": 9.92, "CCSD(T)": 9.94}], "agreement": {"margin": 0.05, "all methods": {"on_each_member's_sign": {"agree": 3, "disagree": 0}, "on_each_pair's_order": {"agree": 3, "disagree": 0}}, "PBE0-D3(BJ) against ωB97M-V": {"on_each_member's_sign": {"agree": 3, "disagree": 0}, "on_each_pair's_order": {"agree": 3, "disagree": 0}, "mean_difference": 0.0133, "mean_absolute_difference_as_percent_of_the_mean_size": 0.4, "mean_absolute_difference_in_changes_between_members_as_percent_of_their_mean_size": 4.1}, "r²SCAN-D4 against ωB97M-V": {"on_each_member's_sign": {"agree": 3, "disagree": 0}, "on_each_pair's_order": {"agree": 3, "disagree": 0}, "mean_difference": 0.123, "mean_absolute_difference_as_percent_of_the_mean_size": 1.4, "mean_absolute_difference_in_changes_between_members_as_percent_of_their_mean_size": 9.6}, "B2GP-PLYP-D3(BJ) against ωB97M-V": {"on_each_member's_sign": {"agree": 3, "disagree": 0}, "on_each_pair's_order": {"agree": 3, "disagree": 0}, "mean_difference": -0.04, "mean_absolute_difference_as_percent_of_the_mean_size": 0.5, "mean_absolute_difference_in_changes_between_members_as_percent_of_their_mean_size": 3.2}, "CCSD(T) against ωB97M-V": {"on_each_member's_sign": {"agree": 3, "disagree": 0}, "on_each_pair's_order": {"agree": 3, "disagree": 0}, "mean_difference": 0.0433, "mean_absolute_difference_as_percent_of_the_mean_size": 0.5, "mean_absolute_difference_in_changes_between_members_as_percent_of_their_mean_size": 2.3}}}, {"quantity": "the threshold at 0 K of dissociative attachment, with the electron on what remains, in eV"}]}